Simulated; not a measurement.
{"material": "amorphous SiO₂/largely crystalline HfO₂ with an oxide layer of 50% Al and 50% Ra", "family": "dipole layers between amorphous silica and largely crystalline hafnia", "design": {"dopant": "Ra", "codopant": "Al", "share": 50}, "added_cations_1e14_per_cm2": {"Al": 3.63, "Ra": 3.63}, "method": "Learned potentials made this structure. NEP89 quenched the two films, and PET-MAD relaxed them, and then, with every mass set to 25 u, melted the middle of the stack at 5000 K, held it at 3200 K for 4.5 ps, cooled it to 1400 K in 9 ps and then to 100 K, and relaxed it. r²SCAN at 500 eV (PAW, Γ point, dipole correction) then relaxed it for up to 12 steps, towards 0.12 eV/Å. Atoms tagged 0 stayed where the potentials put them, and those tagged 2 moved as one body. The undoped stacks' and crystalline oxides' values were calculated beforehand in the DFT code, with the same PAW files. A threshold shift is the vacuum step of a blank, which is the same stack with a layer of HfO₂, less this stack's.", "check_against_measurements": "This method missed its check: for six elements, differences between mean shifts were 0.32 V off, where 0.25 was allowed and predicting no change gives 0.44. That supports a large change's direction, and not its size. The other quantities are unchecked. Measured with Al alone, in other stacks: +40 mV for each 10¹⁴/cm² (Suarez-Segovia et al., IEEE Electron Device Letters), and +0.12 V for 0.56 nm of its oxide (Zheng et al., IEEE Transactions on Electron Devices, 2022). No measured shift was compared for Ra.", "limits": "There is no silicon channel, gate metal or fixed charge, and the layer was put at the interface by hand. The potentials have no explicit long-range electrostatics. PET-MAD's energies favour large dipoles more than r²SCAN's do, so it probably exaggerates differences between layers. The slab's free faces can set its gap. The melt's height is fixed by an assumed volume for each oxide, which the added thickness mostly repeats.", "note": "This is one small glass. Its step scatters from glass to glass by 0.6 to 1.2 V, depending on the layer, so only the mean of many is a prediction. A state's shares are as the DFT code divides it among the atoms, and another division would give other shares.", "zero_of_the_shifts": "The blank only adds HfO₂ to HfO₂, which should shift nothing, yet its vacuum step lies 0.26 ± 0.05 V from that of the stack with no layer, for an unknown cause. So the zero of these shifts is unsure by about that much, and those from the blank were mostly more negative than the measured ones.", "threshold_shift_of_all_cells_V": {"mean": -0.494, "standard_error": 0.077, "cells": 127, "mean_from_the_stack_with_no_layer": -0.227}, "r2SCAN": {"vacuum_step_hafnia_less_silica_eV": -1.36, "slab_gap_eV": 3.969, "highest_filled_state_shares": {"O": 0.91, "Si": 0.03, "Hf": 0.0, "Ra": 0.05, "Al": 0.01}, "lowest_empty_state_shares": {"O": 0.46, "Si": 0.01, "Hf": 0.39, "Ra": 0.1, "Al": 0.03}, "threshold_shift_V": -0.185, "largest_force_left_eV_per_angstrom": 0.081, "dopants": {"Al": {"effective_coordination_number": 3.91, "oxygen_bond_angstrom": 1.762, "share_of_its_oxygens_on_Si": 0.56, "share_of_its_oxygens_on_Hf": 0.38}, "Ra": {"effective_coordination_number": 5.14, "oxygen_bond_angstrom": 2.772, "share_of_its_oxygens_on_Si": 0.5, "share_of_its_oxygens_on_Hf": 0.44}}, "Si_O_Si_bridges": 42, "oxygens_on_one_Si": 12, "O_O_bonds": 0}, "structure_from_the_learned_potentials": {"cell_angstrom": [10.5, 10.5, 30.0], "elements": "O Si Si Si O O O Si O O O O O O O Si O O Si Si O O Si O O Si O O Si O Si O Si O Si O O O Si O O O O O Si Si O O O Si O O O O Si O O Si O O O O O Si O Si O Si Si Si O O O O O Hf O Hf O O Hf Hf Hf Hf Hf O O O Hf O O O O Hf O Hf O O O O O O O O O O O O O Hf O Hf Hf O Hf Hf O O O O Hf Hf O O O Hf O O Hf O Hf Hf Hf O O O Hf O O O O Hf O O Ra Al Ra Ra Ra Al O Al O O O O O O O O Al O", "tags": "111010100110101011000100100011101000011111101111011010101000010100111010111121111111212121222221221212221222122122211111211122211122221122122121111111111111111111", "positions_angstrom": [[0.539, 8.443, 13.431], [5.9, 9.183, 10.572], [3.123, 7.78, 10.894], [6.634, 8.382, 7.752], [7.525, 3.656, 11.267], [3.826, 2.789, 9.066], [8.576, 7.091, 13.223], [9.465, 2.589, 8.519], [0.504, 2.255, 8.055], [6.036, 6.439, 13.352], [2.096, 7.073, 9.822], [0.215, 10.23, 8.013], [4.501, 8.355, 10.291], [9.564, 5.928, 6.332], [5.572, 0.199, 10.989], [0.152, 10.073, 6.377], [0.63, 5.423, 12.849], [8.422, 1.363, 12.226], [8.408, 1.641, 6.082], [4.251, 2.934, 7.527], [5.741, 6.997, 7.753], [4.379, 0.201, 13.436], [5.97, 5.375, 7.674], [7.142, 5.053, 6.611], [7.335, 6.208, 11.037], [5.689, 0.572, 6.345], [8.088, 7.968, 7.208], [10.138, 7.206, 8.642], [9.849, 1.571, 11.505], [2.269, 9.088, 11.463], [6.532, 4.823, 10.71], [8.391, 1.663, 7.717], [2.88, 2.531, 10.372], [6.766, 9.087, 9.194], [2.854, 0.858, 6.39], [1.548, 0.157, 5.718], [4.211, 0.313, 5.675], [1.676, 1.394, 10.111], [0.495, 6.79, 9.91], [3.969, 5.132, 14.437], [5.112, 4.723, 11.436], [6.92, 1.613, 15.467], [2.186, 3.9, 10.971], [4.683, 4.481, 7.227], [0.743, 9.162, 11.979], [6.6, 0.399, 16.49], [6.672, 8.54, 11.875], [9.443, 1.94, 9.99], [3.076, 2.492, 6.465], [7.448, 2.626, 12.504], [0.116, 5.292, 10.395], [6.43, 4.784, 9.11], [10.489, 7.81, 11.176], [9.149, 4.119, 8.123], [7.189, 7.071, 12.396], [2.651, 0.53, 8.0], [0.053, 2.944, 12.055], [9.586, 7.378, 7.109], [9.504, 0.503, 5.684], [8.792, 3.213, 5.684], [6.974, 1.133, 5.494], [3.71, 1.937, 11.579], [6.045, 9.573, 6.839], [4.886, 1.057, 12.231], [5.433, 1.809, 7.381], [8.686, 4.574, 6.629], [0.062, 0.095, 11.746], [8.452, 2.212, 15.134], [0.76, 4.356, 11.611], [1.196, 0.878, 8.634], [5.956, 2.159, 12.765], [10.424, 8.464, 6.212], [8.296, 2.762, 20.875], [6.645, 2.943, 18.756], [6.232, 0.522, 19.883], [8.529, 6.579, 18.796], [10.156, 1.378, 22.691], [3.08, 4.394, 20.335], [4.907, 8.269, 20.731], [8.481, 5.271, 20.503], [4.926, 1.841, 19.086], [10.193, 4.119, 20.392], [10.21, 9.009, 20.317], [6.832, 9.213, 20.43], [6.656, 5.157, 24.079], [1.284, 5.245, 20.424], [4.908, 9.109, 24.444], [4.935, 2.83, 20.832], [4.908, 7.741, 22.974], [3.274, 2.982, 18.801], [3.152, 3.906, 22.494], [6.656, 6.625, 22.685], [10.16, 3.906, 22.497], [10.156, 5.155, 24.082], [3.154, 1.377, 22.688], [8.102, 1.474, 19.305], [4.903, 3.86, 24.444], [1.409, 9.106, 24.445], [9.549, 1.116, 14.949], [10.155, 6.625, 22.689], [8.652, 10.361, 20.303], [1.408, 3.859, 24.456], [1.405, 1.048, 24.506], [8.406, 1.052, 24.505], [3.44, 0.457, 19.292], [8.402, 6.304, 24.503], [6.663, 3.904, 22.496], [4.907, 1.05, 24.498], [4.888, 5.432, 20.662], [4.907, 2.491, 22.973], [6.664, 9.154, 22.49], [1.589, 1.779, 18.816], [1.406, 7.74, 22.971], [1.405, 6.302, 24.503], [8.407, 7.742, 22.971], [3.312, 9.846, 17.288], [6.591, 5.66, 18.802], [8.027, 6.887, 16.798], [8.765, 3.315, 16.303], [1.437, 8.02, 20.874], [10.156, 10.402, 24.077], [2.888, 9.325, 20.427], [2.531, 8.682, 15.972], [6.724, 8.276, 18.675], [3.158, 6.626, 22.689], [6.658, 10.406, 24.075], [10.158, 9.155, 22.49], [1.101, 10.424, 19.937], [6.648, 4.312, 20.405], [8.391, 7.869, 20.788], [1.405, 2.493, 22.98], [8.408, 2.495, 22.978], [3.155, 10.402, 24.075], [8.411, 3.86, 24.455], [1.411, 2.708, 20.721], [9.936, 8.044, 18.609], [3.155, 5.155, 24.08], [6.66, 1.377, 22.686], [9.784, 5.005, 18.355], [4.908, 6.302, 24.506], [8.41, 9.109, 24.447], [4.865, 6.826, 19.028], [3.155, 9.154, 22.489], [3.336, 8.408, 18.688], [6.314, 4.754, 15.832], [10.237, 6.929, 12.838], [2.209, 5.586, 16.338], [10.301, 9.455, 16.012], [4.325, 8.462, 14.182], [6.675, 7.97, 16.918], [1.196, 3.212, 17.289], [4.481, 5.543, 12.835], [1.705, 0.429, 17.286], [5.134, 7.135, 16.909], [9.938, 2.371, 18.877], [3.39, 5.597, 18.638], [7.82, 0.465, 17.559], [8.026, 3.263, 13.901], [5.082, 0.626, 17.151], [3.422, 6.823, 12.151], [10.016, 3.512, 17.455], [6.582, 9.387, 15.877]]}, "structure_after_r2SCAN": {"cell_angstrom": [10.5, 10.5, 30.0], "elements": "O Si Si Si O O O Si O O O O O O O Si O O Si Si O O Si O O Si O O Si O Si O Si O Si O O O Si O O O O O Si Si O O O Si O O O O Si O O Si O O O O O Si O Si O Si Si Si O O O O O Hf O Hf O O Hf Hf Hf Hf Hf O O O Hf O O O O Hf O Hf O O O O O O O O O O O O O Hf O Hf Hf O Hf Hf O O O O Hf Hf O O O Hf O O Hf O Hf Hf Hf O O O Hf O O O O Hf O O Ra Al Ra Ra Ra Al O Al O O O O O O O O Al O", "tags": "111010100110101011000100100011101000011111101111011010101000010100111010111121111111212121222221221212221222122122211111211122211122221122122121111111111111111111", "positions_angstrom": [[0.501, 8.494, 13.43], [5.879, 9.2, 10.561], [3.119, 7.809, 10.917], [6.634, 8.382, 7.752], [7.51, 3.674, 11.285], [3.826, 2.789, 9.066], [8.574, 7.118, 13.185], [9.465, 2.589, 8.519], [0.504, 2.255, 8.055], [6.035, 6.519, 13.36], [2.101, 7.096, 9.829], [0.215, 10.23, 8.013], [4.493, 8.356, 10.274], [9.564, 5.928, 6.332], [5.524, 0.215, 10.945], [0.152, 10.073, 6.377], [0.634, 5.472, 12.838], [8.455, 1.43, 12.287], [8.408, 1.641, 6.082], [4.251, 2.934, 7.527], [5.741, 6.997, 7.753], [4.309, 0.188, 13.389], [5.97, 5.375, 7.674], [7.142, 5.053, 6.611], [7.316, 6.238, 11.027], [5.689, 0.572, 6.345], [8.088, 7.968, 7.208], [10.138, 7.206, 8.642], [9.852, 1.615, 11.517], [2.258, 9.121, 11.458], [6.527, 4.843, 10.718], [8.391, 1.663, 7.717], [2.875, 2.551, 10.372], [6.766, 9.087, 9.194], [2.854, 0.858, 6.39], [1.548, 0.157, 5.718], [4.211, 0.313, 5.675], [1.682, 1.405, 10.103], [0.502, 6.811, 9.912], [3.988, 5.231, 14.467], [5.118, 4.765, 11.467], [6.693, 1.954, 15.652], [2.176, 3.927, 10.938], [4.683, 4.481, 7.227], [0.736, 9.197, 11.979], [6.358, 0.747, 16.684], [6.675, 8.587, 11.858], [9.435, 1.965, 9.998], [3.076, 2.492, 6.465], [7.433, 2.66, 12.542], [0.111, 5.316, 10.39], [6.43, 4.784, 9.11], [10.489, 7.846, 11.157], [9.149, 4.119, 8.123], [7.176, 7.118, 12.379], [2.651, 0.53, 8.0], [0.072, 2.981, 12.054], [9.586, 7.378, 7.109], [9.504, 0.503, 5.684], [8.792, 3.213, 5.684], [6.974, 1.133, 5.494], [3.711, 1.991, 11.584], [6.045, 9.573, 6.839], [4.86, 1.055, 12.214], [5.433, 1.809, 7.381], [8.686, 4.574, 6.629], [0.062, 0.131, 11.732], [8.259, 2.44, 15.277], [0.767, 4.394, 11.607], [1.196, 0.878, 8.634], [5.969, 2.105, 12.759], [10.424, 8.464, 6.212], [8.05, 3.151, 21.07], [6.397, 3.322, 18.952], [5.984, 0.919, 20.121], [8.308, 6.949, 18.983], [9.899, 1.792, 22.881], [2.819, 4.763, 20.5], [4.653, 8.638, 20.944], [8.256, 5.655, 20.706], [4.678, 2.211, 19.281], [9.941, 4.482, 20.561], [9.958, 9.405, 20.509], [6.573, 9.594, 20.61], [6.399, 5.571, 24.27], [1.018, 5.609, 20.645], [4.65, 9.523, 24.634], [4.673, 3.216, 21.026], [4.65, 8.155, 23.164], [3.046, 3.361, 18.953], [2.895, 4.32, 22.684], [6.399, 7.038, 22.875], [9.902, 4.32, 22.687], [9.898, 5.569, 24.273], [2.897, 1.791, 22.879], [7.852, 1.854, 19.494], [4.646, 4.274, 24.634], [1.152, 9.519, 24.636], [9.286, 1.271, 15.169], [9.898, 7.039, 22.88], [8.394, 10.742, 20.492], [1.151, 4.273, 24.646], [1.148, 1.462, 24.696], [8.149, 1.466, 24.695], [3.186, 0.856, 19.523], [8.145, 6.717, 24.693], [6.406, 4.318, 22.687], [4.65, 1.464, 24.688], [4.636, 5.806, 20.846], [4.649, 2.905, 23.163], [6.406, 9.568, 22.681], [1.359, 2.123, 18.97], [1.148, 8.154, 23.161], [1.148, 6.716, 24.694], [8.15, 8.156, 23.162], [3.082, 10.18, 17.41], [6.373, 6.064, 19.027], [7.833, 7.298, 16.991], [8.621, 3.603, 16.382], [1.183, 8.418, 21.074], [9.899, 10.816, 24.267], [2.642, 9.702, 20.595], [2.385, 9.001, 16.108], [6.431, 8.672, 18.857], [2.901, 7.04, 22.879], [6.401, 10.82, 24.266], [9.901, 9.569, 22.68], [0.844, 10.798, 20.12], [6.405, 4.703, 20.585], [8.129, 8.257, 20.987], [1.148, 2.907, 23.17], [8.151, 2.909, 23.168], [2.898, 10.816, 24.266], [8.154, 4.274, 24.645], [1.173, 3.086, 20.893], [9.675, 8.445, 18.815], [2.898, 5.568, 24.271], [6.402, 1.79, 22.876], [9.507, 5.34, 18.515], [4.651, 6.716, 24.696], [8.152, 9.523, 24.637], [4.598, 7.183, 19.205], [2.898, 9.568, 22.679], [3.137, 8.806, 18.87], [6.307, 5.099, 15.894], [10.236, 6.977, 12.817], [2.261, 5.692, 16.374], [10.082, 9.594, 16.12], [4.242, 8.494, 14.326], [6.422, 8.307, 17.123], [0.97, 3.535, 17.455], [4.502, 5.61, 12.862], [1.47, 0.73, 17.485], [4.921, 7.398, 17.077], [9.689, 2.733, 19.048], [3.098, 5.99, 18.851], [7.552, 0.831, 17.779], [7.922, 3.372, 13.936], [4.847, 1.004, 17.351], [3.425, 6.867, 12.174], [9.794, 3.854, 17.61], [6.318, 9.728, 16.095]]}, "run_times": ["melt and quench of 2 cells with the learned potential PET-MAD, 64 runs (162 atoms): 1,942 to 4,843 s each on 4 vCPUs (AMD EPYC, Intel Xeon).", "r²SCAN relaxation, 128 runs (162 atoms): 213 to 3,487 s each on 16 vCPUs (AMD EPYC, Intel Xeon).", "HSE06 single point, 4 runs (162 atoms): 489 to 642 s each on 16 vCPUs (AMD EPYC)."]}